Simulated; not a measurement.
{"formula": "Er5Si3", "space_group": "P6_3/mcm", "property": "plasma frequency and Fermi velocity", "method": {"name": "r²SCAN", "program": "Our DFT code and BoltzTraP2 26.3.1", "known_error": "In our tests on 28 metals, its plasma frequencies missed the measured ones by 13% in the median and were mostly too high, most of all in the magnets Fe and FeSn, at 1.7 and 2.6 times the measured."}, "notes": ["BoltzTraP2 interpolated the bands from 330 irreducible k-points. The sums over the Fermi surface are at 300 K, without spin–orbit coupling. The plasma frequency is Drude's, unscreened. All electrons are taken to have one mean free path λ, which isn't calculated. Correlations that make electrons heavier are left out.", "The remaining notes are on the crystal's structure and ground state.", "Er is calculated as trivalent, with its 4f electrons held in the core, so their moment and levels are left out. Its PAW file is pslibrary's, regenerated with an added f projector that was set by agreement with VASP."], "structure": {"cell": {"a": 8.33, "c": 6.264}, "sites": [["Er", "4d", "1/3", "2/3", 0], ["Er", "6g", 0.2427, 0, 0.25], ["Si", "6g", 0.6059, 0, 0.25]], "relaxed_in": "r²SCAN", "starting_structure": "a calculated one from the Materials Project"}, "values": {"plasma_frequency_eV": 1.86, "rms_fermi_velocity_1e5_m_per_s": 2.56, "resistivity_times_mean_free_path_1e-16_ohm_m2": 40.5, "lowest_plasma_frequency_eV": 1.82, "highest_plasma_frequency_eV": 1.94, "resistivity_times_mean_free_path_along_best_axis_1e-16_ohm_m2": 33.7, "resistivity_times_mean_free_path_along_worst_axis_1e-16_ohm_m2": 45.1}, "ground_state": {"method": "r²SCAN", "program": "our DFT code", "energy_above_hull_meV_per_atom": 0, "magnetic_order_without_4f_moments": "none"}, "notes_on_the_results": {"notes": ["The plasma frequency is 1.82 eV in the ab plane and 1.94 along c, with a root mean square of 1.86. On their own k-mesh, these sums have 0.47 states per eV and atom at the Fermi level.", "The resistivity times λ is 45.1 × 10⁻¹⁶ Ω m² in the ab plane and 33.7 along c, with a harmonic mean of 40.5."]}, "run_times": {"this_property": ["Our DFT code, r²SCAN single point with band energies, 7 runs (16 atoms, 175 k-points): from 9 s (bands at 35 k-points) to 22 s (bands at 330 k-points) on 16 vCPUs (AMD EPYC), summing to 2.1 min.", "BoltzTraP2, band interpolation and Boltzmann transport, 4 runs (16 atoms, 7 bands): from 3 s (35 irreducible k-points) to 3 s (330 irreducible k-points) on 4 vCPUs (AMD EPYC), summing to 12 s.", "Together these used 34 vCPU-minutes."]}}